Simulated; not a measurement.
{"formula": "Sr2CuAu4Zn3", "space_group": "P-4m2", "property": "orbital make-up of the electronic states", "method": {"name": "r²SCAN, with Löwdin's projections of the states", "program": "our DFT code", "known_error": "In our tests on 61 crystals, our DFT code and VASP agreed within 0.05 eV on a centre and 1 point on a share nine times in ten, but another choice of orbitals often changes a share by 10 to 60% of itself, and typically moves a centre by 0.1 eV, or by 0.3 for an early metal's d and 0.7 for a metal's p."}, "notes": ["Our DFT code projects the states on free atoms' orbitals, made orthogonal by Löwdin's method, and our own script averages over energy, so counts and shares are approximate.", "A shell's centre is the mean energy of the middle 80% of its filled states, over all its element's atoms, and its marks are the means around their 10% and 90% points. Its count includes its share of the bonds, so a formally empty shell has one too.", "In our tests against measurement (in arXiv:1505.05245 and arXiv:2007.11150), r²SCAN put the d states of Zn and Cd 1.6 to 3.2 eV too high.", "Energies are from the Fermi level, and states are counted down to −12 eV, or −17 for Zn 3d. A shell may have gaps between its marks, so its centre is a mean and needn't be a level. Weight in a distant band can pull a mark far out, and the centre too.", "Densities of states are of both spins, and are converged to about 5%, except beside narrow peaks and in dips. Those at the Fermi level are averaged over about 0.1 eV, so beside a steep edge they take in its tail.", "The empty d shell of Sr is projected on for the shares, and not for the counts.", "The d shell of Sr is wide enough to take in part of the neighbours' states, so its weight at the Fermi level can be too high.", "These states are calculated without spin–orbit coupling, which would split Au 5d."], "caution": "Some of these results are doubtful; see the notes after them.", "structure": {"cell": {"a": 4.564, "c": 10.058}, "sites": [["Sr", "2g", 0, 0.5, 0.2475], ["Cu", "1a", 0, 0, 0], ["Au", "1c", 0.5, 0.5, 0.5], ["Au", "1d", 0, 0, 0.5], ["Au", "2g", 0, 0.5, 0.8762], ["Zn", "1b", 0.5, 0.5, 0], ["Zn", "2g", 0, 0.5, 0.6235]], "relaxed_in": "r²SCAN", "starting_structure": "a calculated one from the Alexandria database"}, "values": {"filled_shells": {"Cu 3d": {"electrons_per_atom": 9.8, "centre_eV": -2.39, "lower_mark_eV": -3.9, "upper_mark_eV": -1.8}, "Au 5d": {"electrons_per_atom": 9.8, "centre_eV": -4.84, "lower_mark_eV": -6.2, "upper_mark_eV": -3.7}, "Zn 3d": {"electrons_per_atom": 10.0, "centre_eV": -7.57, "lower_mark_eV": -7.7, "upper_mark_eV": -6.7}}, "states_at_the_fermi_level_per_eV_per_atom": 0.43, "mean_states_per_eV_per_atom_in_ranges_from_the_fermi_level": {"−1.5 to 0 eV": 0.31, "−0.3 to 0 eV": 0.39, "0 to 0.3 eV": 0.41, "0 to 1.5 eV": 0.45}, "shares_at_the_fermi_level_percent": {"Sr 4d": 25, "Au 5d": 6, "Cu 3d": 2, "the rest": 67}, "states_at_the_fermi_level_per_eV_per_atom_of_its_element": {"Sr 4d": 0.54, "Cu 3d": 0.092, "Au 5d": 0.063, "Zn 3d": 0.006}}, "ground_state": {"method": "r²SCAN", "program": "our DFT code", "energy_above_hull_meV_per_atom": 43, "magnetic_order": "none"}, "notes_on_the_results": {"notes": ["Within 1.5 eV of the Fermi level the density of states, per eV and atom and averaged over about 0.1 eV, is highest (0.52) at +0.90 eV. Within 1.5 eV of the Fermi level it is lowest (0.25) at −0.95 eV.", "The rest of the states lies in shells that aren't named, such as most elements' outer s, or in no orbital, as between the atoms. At the Fermi level it is so large that the named shells are a poor description. Most metals' empty p shells aren't projected on, so their neighbours' counts and shares take in part of that weight."]}, "run_times": {"this_property": ["Our DFT code, r²SCAN single point with density of states, 2 runs (10 atoms, 256 k-points, 1,575-point k-mesh for the density of states): 34 to 43 s each on 16 vCPUs.", "Of these, the runs added for the analysis of the shells (methods run: r²SCAN) used 9.1 vCPU-minutes.", "Of these, the runs added for the analysis of the Fermi level (methods run: r²SCAN) used 11 vCPU-minutes.", "A calculation may also rest on runs that weren't added for it."]}}